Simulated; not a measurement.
{"formula": "InP", "space_group": "F-43m", "property": "core-level binding energy in X-ray photoemission", "of": {"line": "P 2p3/2"}, "method": {"name": "HSE06 without the valence electrons' spin–orbit coupling, with a core electron taken out of one atom in a supercell of 32 atoms, and the valence electrons relaxed (ΔSCF)", "program": "dft", "known_error": "In our tests without moments, this calculation in HSE06 missed 25 measured lines of B to Ti by 0.45 eV on average, mostly on the low side."}, "notes": ["The hole leaves the supercell charged. The DFT code adds 0.23 eV for its periodic images, with the electrons' permittivity of 9.6 that it gives in r²SCAN.", "Counted from the valence band's top, an energy tells as much of that top as of the atom's charge, and a spectrum that is counted from the Fermi level would lie higher.", "The energies are the calculation's own, with no measured line to set their scale. In the supercell, the DFT code's search for a lower state of the electrons was off. Satellites, vibrations and surfaces are left out."], "caution": "The crystal's structure or ground state is in some doubt; see the notes after the results.", "values": {"binding_energy_from_the_valence_band_top_eV": 127.71, "counted_from": "the valence band's top"}, "structure": {"cell": {"a": 5.886}, "sites": [["In", "4a", 0, 0, 0], ["P", "4c", 0.25, 0.25, 0.25]], "relaxed_in": "r²SCAN+rVV10", "starting_structure": "a measured one from the Crystallography Open Database"}, "ground_state": {"method": "r²SCAN+rVV10", "program": "dft", "energy_above_hull_meV_per_atom": 0, "magnetic_order": "none"}, "notes_on_the_results": {"notes": ["The same calculation in plain r²SCAN gives 129.76 eV. Part of that difference is the core's own, and alike in all of the element's crystals.", "The remaining notes are on the crystal's structure and ground state.", "At its size, the gap in r²SCAN+rVV10 is typically 20 to 40% too narrow, by our tests, and can be under half the real one."]}, "run_times": {"this_property": ["HSE06 single point (2 atoms, 128 k-points): 4 s on 16 vCPUs (AMD EPYC).", "r²SCAN DFPT permittivity and Born charges with their ground state (2 atoms, 9×9×9 k-mesh, 9×9×9 k-mesh for the density and further k-points of its own for the field's response): 10 s on 4 vCPUs (AMD EPYC).", "pydefect, image-charge correction: 1 s on 4 vCPUs (AMD EPYC).", "HSE06 ΔSCF core-level binding energy from a ground state and a spin-polarised core-hole run (32 atoms, 2×2×2 k-mesh): 4.7 min on 16 vCPUs (AMD EPYC).", "r²SCAN+rVV10 single point (2 atoms, 128 k-points): 4 s on 4 vCPUs (AMD EPYC).", "r²SCAN single point (2 atoms, 128 k-points): 3 s on 4 vCPUs (AMD EPYC).", "r²SCAN ΔSCF core-level binding energy from a ground state and a spin-polarised core-hole run (32 atoms, 2×2×2 k-mesh): 22 s on 16 vCPUs (AMD EPYC).", "Together these used 83 vCPU-minutes."]}}